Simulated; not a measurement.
{"formula": "C28H32N6", "space_group": "P-1", "property": "Bader charges", "method": {"name": "r²SCAN+rVV10, with Bader's analysis of the density", "program": "our DFT code", "known_error": "In our tests on over 100 crystals, our DFT code's and VASP's mean charges of an element differed by 0.01 e in the median, and by about 0.3 e at most, in perchlorates, where our DFT code's match a calculation with all the electrons."}, "notes": ["Sites are numbered by element in the order of the structure's list, and are given only where an element's atoms differ by 0.05 e or more.", "A Bader charge is not an oxidation state: in a salt it's usually smaller, and in an alloy it also counts how the atoms share the space.", "Our own script averages the atoms' charges, and gives any maximum of the density on a bond between two like atoms of a non-metal or metalloid to those atoms.", "The remaining notes are on the crystal's structure and ground state.", "In a crystal of molecules, the gap in r²SCAN+rVV10 was typically 35 to 45% narrower than by G₀W₀ in our tests."], "structure": {"cell": {"a": 6.132, "b": 9.138, "c": 11.513, "alpha": 101.73, "beta": 94.87, "gamma": 108.15}, "sites": [["C", "2i", 0.0029, 0.447, 0.1356], ["C", "2i", 0.0267, 0.9008, 0.7384], ["C", "2i", 0.0455, 0.1043, 0.6472], ["C", "2i", 0.0592, 0.333, 0.057], ["C", "2i", 0.1245, 0.5059, 0.4928], ["C", "2i", 0.1184, 0.7869, 0.0248], ["C", "2i", 0.1919, 0.2409, 0.6029], ["C", "2i", 0.1942, 0.9287, 0.3608], ["C", "2i", 0.2119, 0.1396, 0.2649], ["C", "2i", 0.2288, 0.5607, 0.8714], ["C", "2i", 0.2722, 0.5198, 0.61], ["C", "2i", 0.2949, 0.4338, 0.7921], ["C", "2i", 0.3251, 0.0525, 0.3167], ["C", "2i", 0.3441, 0.7859, 0.0252], ["H", "2i", 0.0822, 0.8791, 0.0873], ["H", "2i", 0.1209, 0.8357, 0.7786], ["H", "2i", 0.1239, 0.4042, 0.4231], ["H", "2i", 0.134, 0.5434, 0.2011], ["H", "2i", 0.1279, 0.2238, 0.5078], ["H", "2i", 0.2064, 0.6105, 0.4594], ["H", "2i", 0.2383, 0.3366, 0.0577], ["H", "2i", 0.2464, 0.3278, 0.8279], ["H", "2i", 0.2752, 0.8567, 0.4006], ["H", "2i", 0.283, 0.63, 0.673], ["H", "2i", 0.3052, 0.2348, 0.2263], ["H", "2i", 0.3722, 0.2402, 0.61], ["H", "2i", 0.4522, 0.5306, 0.5957], ["H", "2i", 0.4857, 0.4733, 0.798], ["H", "2i", 0.4875, 0.8767, 0.0885], ["H", "2i", 0.5108, 0.0767, 0.321], ["N", "2i", 0.1545, 0.0195, 0.6955], ["N", "2i", 0.1775, 0.3911, 0.6685], ["N", "2i", 0.3998, 0.6755, 0.95]], "relaxed_in": "r²SCAN+rVV10", "starting_structure": "a measured one from the Crystallography Open Database"}, "values": {"mean_charges_e": {"C": 0.21, "H": 0.04, "N": -1.22}, "charges_of_unlike_sites_e": {"C1": -0.04, "C2": 0.53, "C3": 0.56, "C4": -0.06, "C5": 0.02, "C6": -0.05, "C7": 0.36, "C8": -0.03, "C9": -0.05, "C10": 0.56, "C11": 0.36, "C12": 0.36, "C13": -0.05, "C14": 0.53, "H1": 0.06, "H2": 0.05, "H3": -0.01, "H4": 0.06, "H5": 0.04, "H6": 0.01, "H7": 0.12, "H8": 0.05, "H9": 0.06, "H10": 0.0, "H11": 0.07, "H12": 0.01, "H13": -0.01, "H14": 0.01, "H15": 0.06, "H16": 0.09, "N1": -1.3, "N2": -1.07, "N3": -1.3}, "mean_basin_volumes_Å3": {"C": 9.7, "H": 6.9, "N": 14.8}}, "ground_state": {"method": "r²SCAN+rVV10", "program": "our DFT code", "energy_above_hull_meV_per_atom": 179, "magnetic_order": "none"}, "notes_on_the_results": {"notes": ["The basins leave out 2% of the cell, where the density is under 0.001 electrons per bohr³."]}, "run_times": {"this_property": ["Our DFT code, r²SCAN+rVV10 single point with Bader charges (66 atoms, 72 k-points): 35 s on 16 vCPUs (AMD EPYC)."]}}